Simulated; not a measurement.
{"formula": "Mg6NiRh2", "space_group": "P4_2/mnm", "property": "optical response and colour of a metal", "method": {"name": "r²SCAN", "program": "dft", "known_error": "In our tests on 21 metals, its reflectance near 633 nm missed the measured one by 4 percentage points in the median, but by 19 to 28 in copper, TiN and AuAl₂, and in an earlier test by 38 in VN."}, "notes": ["The spectrum is that of independent particles, without local fields or spin–orbit coupling. The free electrons' damping isn't calculated, but taken as 0.1 eV. The transitions between bands are smeared by 0.1 eV, and their lifetimes, which would smooth peaks and dips, are left out.", "A reflectance is a flat surface's at normal incidence, and the colour is that of its mirror reflection in daylight. They and ε are means over polarisations. The film is free-standing and has that mean ε, and the sunlight is AM1.5G. The sphere is far smaller than the wavelength, and a value for a range is a mean over photon energy. The dip is the lowest clear local minimum from 390 to 750 nm, and its place is only rough.", "The lowest plasmon is taken as the first energy at which ε₁ rises through zero with an ε₂ under 2, or under 5 if that zero is sharp. The strongest peak of energy loss can lie far higher. Over 8 eV ε₁ often grazes zero, so the plasmon can be many eV wide, and another zero could have counted. Its energy hasn't been tested against measurement."], "values": {"unscreened_plasma_energy_of_free_electrons_eV": 4.65, "least_unscreened_plasma_energy_over_polarisations_eV": 4.58, "polarisation_of_plasmon_and_onset": "none, as they are those of the mean ε", "lowest_plasmon_eV": 13.25, "interband_onset_eV": null, "reflectance_percent": {"450 nm": 49, "550 nm": 52, "633 nm": 55, "650 nm": 56}, "permittivity_at_633_nm": {"ε1": -4.5, "ε2": 12}, "dip_in_reflectance": {"wavelength_nm": 420, "reflectance_percent": 46}, "interband_ε2": {"0.5 eV": 80, "0.75 eV": 45, "1 eV": 25, "1.25 eV": 17, "1.5 eV": 15, "2 eV": 12, "3 eV": 11, "5 eV": 4.3}, "plasmonic_quality_−ε1/ε2_at_633_nm": 0.37, "colour_CIELAB": {"L*": 77, "a*": 0, "b*": 4, "C*": 4}, "sunlight_absorbed_by_an_opaque_piece_percent": 35, "daylight_through_a_10_nm_film_percent": 34, "width_of_hyperbolic_range_eV": 0.0, "absorption_of_a_small_sphere_in_water_um2_per_um3": {"400 to 700 nm": 22, "700 to 1350 nm": 6.1}, "mean_interband_ε2_from_800_to_2500_nm": 32}, "structure": {"cell": {"a": 8.259, "c": 4.343}, "sites": [["Mg", "4f", 0.3763, 0.3763, 0], ["Mg", "8i", 0.0317, 0.3093, 0], ["Ni", "2a", 0, 0, 0], ["Rh", "4g", 0.2971, 0.7029, 0]], "relaxed_in": "r²SCAN", "starting_structure": "a calculated one from the Alexandria database"}, "ground_state": {"method": "r²SCAN", "program": "dft", "energy_above_hull_meV_per_atom": 33, "magnetic_order": "none"}, "notes_on_the_results": {"notes": ["The free electrons' plasma energy is 4.65 eV (4.7 across c and 4.6 along c). With the transitions between bands, the lowest plasmon lies at 13.25 eV, where the mean ε₁ rises through zero and ε₂, with the free electrons' part, is 0.81.", "The mean ε₂ of the transitions between bands is already over 1 at 0.3 eV, the lowest energy that is looked at, so no onset is given. A clear window, in which it stays under 1 just above the plasmon, is looked for only where the plasmon lies under 5 eV.", "The absorption of a small sphere of it in water has no strong, clear peak between 0.5 and 5 eV, but rises to 120 μm² per μm³ by 5 eV. The sphere's plasmon needs ε₁ near −3.5 and a small ε₂."]}, "run_times": {"this_property": ["r²SCAN single point with independent-particle optics (18 atoms, 192 k-points, 96-point k-mesh for the optics, 235 bands, k·p interpolation between the k-points): 1.7 min on 4 vCPUs (AMD EPYC)."]}}